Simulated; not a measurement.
{"material": "amorphous Nd₀.₉Al₀.₁O₁.₅ on GaN", "family": "amorphous insulators on GaN and silicon carbide", "design": {"channel": "GaN", "host": "Nd", "guest": "Al", "share": 0.1, "nitrogen": 0}, "what": "one cell of amorphous Nd₀.₉Al₀.₁O₁.₅", "formula": "Al4Nd34O57", "method": "Quenched from the melt with the learned potential PET-MAD, which also gave the vibrations, and relaxed with its cell in r²SCAN (our DFT code). The gap with vibrations is from one snapshot, so its difference from the gap at rest is noisy. A gap is at Γ. It passes over one filled level for every 20 anions, and up to as many empty ones that are spread over fewer than ten atoms. The optical permittivity is from r²SCAN in VASP.", "check_against_measurements": {"summary": "Barriers for holes were compared with 18 photoemission values from three groups, mostly of simple oxides on GaN. A change of insulator within one group's values was 0.63 eV off, against 1.03 eV for predicting no change, but among the metal oxides alone it was hardly better than predicting no change. Barriers for electrons failed the same check (1.6 eV off, no better than no change), and oxynitrides, the interface's own dipole and the other properties are unchecked.", "properties": {"barrier for holes": {"bar": "missed, with an error in a change of 0.63 eV, where 0.5 was allowed and predicting no change gives 1.03", "least_change_taken_as_resolved": "0.65 eV"}}, "failed": {"barrier for electrons": "an error in a change of 1.63 eV, against a bar of 0.50 and 1.60 for predicting no change"}}, "known_limit": "Against 12 measured cases on GaN and SiC, ten of this method's conduction edges were within about 0.8 eV, as often high as low. MgO's was about 3 eV too low, and that of an oxide of Al and Ti 1.5 eV too high. So a change in the barrier for electrons between insulators was no better than predicting none. Where our DFT code holds a lanthanide's 4f shell in the core, it uses pslibrary's PAW files with an added f projector. That projector was set by agreement with VASP, so a repeat in VASP isn't wholly independent.", "caveats": ["The learned potential treated Nd as La. DFT has Nd with its 4f shell in the core, so the edges leave out any 4f levels.", "By our own rule, a cell is partly crystallised if its cations' strongest Bragg peak is over half a perfect crystal's. Glassy ones have 0.15 to 0.4 of it, and some lie between.", "The hybrid's gaps of these glasses can miss those of real films by about 2 eV either way. Silica's is 9.9 eV against a measured 8.9 (Afanas'ev and Stesmans, 2000), and MgO's barriers on GaN are 2.3 eV for holes and 0.1 for electrons, against a measured 1.2 and 2.8 (Supardan and colleagues, 2019)."], "quench_ps": 13.8, "partly_crystallised": false, "density_g_cm3": 6.298, "optical_permittivity_zz": 3.914, "gap_ev": {"r2scan": 3.781, "hse06": 4.728, "dielectric_dependent_pbe0": 5.509, "dielectric_dependent_pbe0_with_vibrations": 5.296}, "cations": {"Al": {"anions_around": 4.0, "median_bond_angstrom": 1.77}, "Nd": {"anions_around": 6.088, "median_bond_angstrom": 2.397}}, "largest_force_left_ev_angstrom": 0.034, "structure_from_learned_potential": {"lattice_angstrom": [[11.825, 0.0, 0.0], [0.0, 11.825, 0.0], [0.0, 0.0, 11.825]], "sites_fractional": [["Nd", 0.3679, 0.8603, 0.1758], ["O", 0.8862, 0.3538, 0.3992], ["Nd", 0.7854, 0.8174, 0.6248], ["Nd", 0.2967, 0.3939, 0.4323], ["O", 0.8043, 0.258, 0.8399], ["Nd", 0.9891, 0.183, 0.9083], ["Nd", 0.2117, 0.3956, 0.9728], ["O", 0.8651, 0.6993, 0.7606], ["O", 0.4863, 0.2979, 0.3934], ["Nd", 0.5379, 0.5867, 0.5876], ["O", 0.0993, 0.3251, 0.8078], ["O", 0.3358, 0.6768, 0.2243], ["O", 0.575, 0.3597, 0.1741], ["Nd", 0.2635, 0.1983, 0.7168], ["O", 0.4204, 0.8779, 0.4168], ["Nd", 0.1572, 0.0812, 0.1846], ["O", 0.1177, 0.2414, 0.0648], ["Al", 0.8896, 0.5352, 0.115], ["O", 0.1483, 0.0753, 0.8256], ["O", 0.6774, 0.5454, 0.4192], ["O", 0.6853, 0.9901, 0.6946], ["Nd", 0.0375, 0.6767, 0.6825], ["O", 0.3265, 0.4069, 0.1555], ["Nd", 0.1187, 0.9072, 0.9443], ["Nd", 0.015, 0.8499, 0.3905], ["Nd", 0.5034, 0.906, 0.6264], ["O", 0.6658, 0.2758, 0.5543], ["Nd", 0.7041, 0.3227, 0.0205], ["O", 0.172, 0.5444, 0.753], ["O", 0.3833, 0.5582, 0.4606], ["O", 0.1113, 0.6705, 0.3668], ["Nd", 0.7299, 0.7151, 0.335], ["O", 0.6651, 0.8555, 0.4652], ["O", 0.718, 0.1324, 0.3447], ["Nd", 0.7312, 0.0414, 0.8752], ["O", 0.8128, 0.4201, 0.1685], ["O", 0.0038, 0.1383, 0.3003], ["O", 0.4298, 0.5241, 0.7387], ["Nd", 0.0457, 0.2366, 0.4709], ["Nd", 0.2909, 0.7311, 0.4512], ["O", 0.3182, 0.5692, 0.9844], ["O", 0.1108, 0.422, 0.3434], ["Al", 0.1102, 0.4222, 0.695], ["O", 0.1474, 0.7905, 0.7941], ["O", 0.0286, 0.48, 0.085], ["Al", 0.5238, 0.2321, 0.5246], ["O", 0.83, 0.6103, 0.0059], ["O", 0.1678, 0.0972, 0.5635], ["Nd", 0.4245, 0.2455, 0.2102], ["O", 0.3882, 0.7413, 0.6286], ["O", 0.1829, 0.3463, 0.5893], ["O", 0.2561, 0.2056, 0.334], ["Nd", 0.8157, 0.361, 0.6737], ["O", 0.9875, 0.4744, 0.6244], ["O", 0.4276, 0.2823, 0.6246], ["O", 0.9155, 0.1956, 0.6082], ["O", 0.8856, 0.7122, 0.4806], ["Nd", 0.4157, 0.0644, 0.9292], ["O", 0.4844, 0.8896, 0.0015], ["Nd", 0.988, 0.3215, 0.2016], ["O", 0.5198, 0.0831, 0.502], ["O", 0.7205, 0.8314, 0.966], ["O", 0.1195, 0.8201, 0.5568], ["O", 0.2006, 0.9272, 0.3124], ["Nd", 0.7633, 0.0944, 0.5357], ["Nd", 0.6915, 0.3622, 0.3473], ["O", 0.8626, 0.2089, 0.0701], ["Nd", 0.7009, 0.6379, 0.8592], ["Nd", 0.3199, 0.6649, 0.8057], ["O", 0.6722, 0.0067, 0.111], ["Nd", 0.056, 0.9782, 0.6708], ["O", 0.2665, 0.9807, 0.048], ["Nd", 0.8945, 0.7903, 0.0802], ["Nd", 0.5127, 0.3673, 0.8033], ["O", 0.9033, 0.6329, 0.2282], ["O", 0.5893, 0.7998, 0.1942], ["Nd", 0.1554, 0.6097, 0.185], ["O", 0.8492, 0.8658, 0.2594], ["O", 0.4201, 0.0487, 0.2413], ["O", 0.6185, 0.7378, 0.6964], ["O", 0.9994, 0.9917, 0.0828], ["O", 0.0873, 0.755, 0.0765], ["O", 0.5839, 0.4838, 0.9588], ["Nd", 0.3127, 0.0447, 0.4332], ["O", 0.9123, 0.9566, 0.5348], ["O", 0.3469, 0.2743, 0.8884], ["O", 0.9199, 0.0036, 0.835], ["Nd", 0.8415, 0.0613, 0.1996], ["Nd", 0.5871, 0.9794, 0.325], ["Al", 0.6184, 0.8753, 0.0656], ["O", 0.6696, 0.4833, 0.7215], ["Nd", 0.4603, 0.5386, 0.1126], ["O", 0.3974, 0.027, 0.7457], ["O", 0.5823, 0.1809, 0.9295], ["Nd", 0.9641, 0.5361, 0.4193]]}, "structure_after_r2scan": {"lattice_angstrom": [[11.739, 0.056, 0.305], [0.056, 11.917, 0.066], [0.305, 0.066, 11.175]], "sites_fractional": [["Nd", 0.3774, 0.8735, 0.1844], ["O", 0.8749, 0.3556, 0.4406], ["Nd", 0.7788, 0.8148, 0.6197], ["Nd", 0.297, 0.3965, 0.4003], ["O", 0.7923, 0.2515, 0.8365], ["Nd", 0.9873, 0.1798, 0.9125], ["Nd", 0.2093, 0.3938, 0.9727], ["O", 0.8668, 0.7259, 0.7787], ["O", 0.4823, 0.2887, 0.395], ["Nd", 0.5324, 0.5904, 0.5826], ["O", 0.1024, 0.321, 0.8104], ["O", 0.3339, 0.6904, 0.2249], ["O", 0.5873, 0.3825, 0.184], ["Nd", 0.2603, 0.1965, 0.7212], ["O", 0.4113, 0.8785, 0.4166], ["Nd", 0.1567, 0.0912, 0.187], ["O", 0.1124, 0.2471, 0.0648], ["Al", 0.8949, 0.5346, 0.0917], ["O", 0.1332, 0.0746, 0.8198], ["O", 0.6673, 0.5535, 0.4121], ["O", 0.6817, 0.989, 0.6874], ["Nd", 0.0398, 0.68, 0.7034], ["O", 0.3362, 0.3985, 0.1788], ["Nd", 0.1501, 0.921, 0.9402], ["Nd", 0.0128, 0.8404, 0.3791], ["Nd", 0.4975, 0.8961, 0.6313], ["O", 0.6634, 0.2672, 0.559], ["Nd", 0.7186, 0.3528, 0.0225], ["O", 0.1699, 0.5378, 0.7657], ["O", 0.3819, 0.5579, 0.4476], ["O", 0.1081, 0.6625, 0.3649], ["Nd", 0.7319, 0.7172, 0.3147], ["O", 0.6517, 0.8395, 0.4662], ["O", 0.7135, 0.1306, 0.3365], ["Nd", 0.7278, 0.0679, 0.8666], ["O", 0.8245, 0.4375, 0.1942], ["O", 0.9927, 0.1464, 0.3029], ["O", 0.4228, 0.5082, 0.734], ["Nd", 0.0587, 0.2393, 0.4712], ["Nd", 0.288, 0.7276, 0.4468], ["O", 0.2993, 0.5712, 0.0054], ["O", 0.1007, 0.4108, 0.3487], ["Al", 0.1144, 0.4227, 0.6943], ["O", 0.1568, 0.7748, 0.8159], ["O", 0.0416, 0.4871, 0.0824], ["Al", 0.5227, 0.2212, 0.5297], ["O", 0.8298, 0.5094, 0.9582], ["O", 0.1694, 0.0998, 0.5649], ["Nd", 0.457, 0.2455, 0.1865], ["O", 0.385, 0.7344, 0.6286], ["O", 0.1921, 0.3466, 0.5827], ["O", 0.2431, 0.2022, 0.3296], ["Nd", 0.8184, 0.3573, 0.6612], ["O", 0.9902, 0.4813, 0.6289], ["O", 0.4359, 0.2624, 0.6501], ["O", 0.9251, 0.176, 0.6177], ["O", 0.8732, 0.708, 0.464], ["Nd", 0.4283, 0.0715, 0.9335], ["O", 0.5046, 0.8985, 0.9934], ["Nd", 0.9866, 0.3277, 0.2046], ["O", 0.5116, 0.0739, 0.5078], ["O", 0.7113, 0.7419, 0.0195], ["O", 0.1002, 0.8162, 0.5658], ["O", 0.2003, 0.9339, 0.3133], ["Nd", 0.7725, 0.0976, 0.531], ["Nd", 0.6888, 0.3719, 0.3584], ["O", 0.8598, 0.2261, 0.0784], ["Nd", 0.7003, 0.6215, 0.8576], ["Nd", 0.3158, 0.6508, 0.8106], ["O", 0.7305, 0.9688, 0.0527], ["Nd", 0.0341, 0.9909, 0.6622], ["O", 0.2834, 0.9962, 0.0513], ["Nd", 0.8941, 0.8227, 0.0525], ["Nd", 0.5142, 0.3634, 0.8049], ["O", 0.8944, 0.658, 0.1742], ["O", 0.58, 0.824, 0.2102], ["Nd", 0.1535, 0.6338, 0.1611], ["O", 0.8524, 0.8766, 0.2505], ["O", 0.4378, 0.0559, 0.2395], ["O", 0.6122, 0.7325, 0.7044], ["O", 0.0089, 0.0159, 0.0644], ["O", 0.0886, 0.791, 0.0867], ["O", 0.5672, 0.4941, 0.9596], ["Nd", 0.3158, 0.0508, 0.4307], ["O", 0.9012, 0.95, 0.5193], ["O", 0.3454, 0.2647, 0.9006], ["O", 0.9063, 0.0043, 0.836], ["Nd", 0.8469, 0.0678, 0.1938], ["Nd", 0.5892, 0.9773, 0.3386], ["Al", 0.6287, 0.8579, 0.0613], ["O", 0.67, 0.4758, 0.7095], ["Nd", 0.4537, 0.5414, 0.1288], ["O", 0.3853, 0.0188, 0.753], ["O", 0.5737, 0.2009, 0.9819], ["Nd", 0.9608, 0.5339, 0.4267]]}, "run_times": ["r²SCAN and HSE06 on the channel's crystal in our DFT code (4 atoms): 11 s on 16 vCPUs (Intel Xeon).", "melt, quench and vibrations of the glass with PET-MAD, 6 runs (95 atoms): 1,573 to 1,672 s each on 4 vCPUs (AMD EPYC).", "r²SCAN relaxation of the glass in our DFT code, 6 runs (95 atoms): 201 to 1,237 s each on 16 vCPUs (Intel Xeon).", "levels of the glass in our DFT code, once with HSE06 and twice with dielectric-dependent PBE0, 6 runs (95 atoms): 348 to 657 s each on 16 vCPUs (Intel Xeon).", "melt and quench of the insulator on the channel with PET-MAD, 10 runs (277 atoms): 1,190 to 2,598 s each on 16 vCPUs (AMD EPYC).", "r²SCAN relaxation of the stack in our DFT code, 10 runs (367 atoms): 561 to 1,844 s each on 16 vCPUs (Intel Xeon)."]}